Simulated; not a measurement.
{"formula": "BaCaLaBiO6", "space_group": "P4_2/nnm", "property": "relaxed structure and formation energy", "method": {"name": "r²SCAN", "program": "dft", "known_error": "On oxides and halides in our tests, it missed measured formation enthalpies by 0.07 eV per atom and volumes by 1% on average. Its competing phases and elements may have used any of our builds. Put on one zero, their energies agreed within 0.13 meV per atom in nine of ten, but about one magnetic run in fifty ended in another state."}, "notes": ["The values with spin–orbit coupling rest on a further run, with no atom moved. All the others leave it out. In our tests on four compounds of Pb, formation energies lay 0.12 eV per atom below measured enthalpies on average without the coupling, and 0.03 below with it.", "The hull is built from a list of measured and predicted phases of these elements, in the same method. Most of those were relaxed by a learned potential and then loosely by DFT, which in a few left the potential's cell as it was.", "Without spin–orbit coupling, which lowers free atoms of Tl, Pb, Bi and Po, the cohesive energy is too high.", "A label such as La1 counts that element's sites, in the structure's order.", "The gap in r²SCAN is typically 20 to 30% too narrow, by our tests."], "caution": "Some of these results are doubtful; see the notes after them.", "structure": {"origin_choice": 2, "cell": {"a": 8.547, "c": 8.425}, "sites": [["Ba", "4c", 0.25, 0.25, 0.25], ["Ca", "4e", 0, 0, 0.5], ["La", "2a", 0.25, 0.75, 0.25], ["La", "2b", 0.75, 0.25, 0.25], ["Bi", "4f", 0, 0, 0], ["O", "8m", 0.0527, 0.9473, 0.2379], ["O", "16n", 0.0079, 0.7392, 0.5552]], "relaxed_in": "r²SCAN", "before_relaxation": {"source": "a calculated one from the Materials Project", "space_group": "Pnnn", "origin_choice": 2, "cell": {"a": 8.589, "b": 8.624, "c": 8.648}, "sites": [["Ba", "2a", 0.25, 0.25, 0.25], ["Ba", "2b", 0.75, 0.25, 0.25], ["Ca", "4e", 0.5, 0.5, 0.5], ["La", "2c", 0.25, 0.25, 0.75], ["La", "2d", 0.25, 0.75, 0.25], ["Bi", "4f", 0, 0, 0], ["O", "8m", 0.0366, 0.2405, 0.0253], ["O", "8m", 0.0598, 0.0387, 0.7606], ["O", "8m", 0.2388, 0.5487, 0.4438]]}}, "values": {"formation_energy_eV_per_atom": -2.606, "energy_above_hull_meV_per_atom": 17, "cohesive_energy_eV_per_atom": 5.34, "band_gap_eV": 2.85, "gap_is_direct": false, "least_direct_gap_eV": 2.9, "density_g_per_cm3": 6.7, "volume_Å3_per_atom": 15.39, "magnetic_order": "none", "formation_energy_with_spin_orbit_eV_per_atom": -2.56, "band_gap_with_spin_orbit_eV": 2.86, "least_direct_gap_with_spin_orbit_eV": 2.93, "dimensions_of_bonding": 3, "is_polar": false, "nearest_neighbours_Å": {"Bi–O": 2.1, "Ca–O": 2.28, "La–O": 2.39, "Ba–O": 2.75}, "neighbours": {"Ba": "12 O (4 at 2.75, 4 at 3.09 and 4 at 3.39 Å)", "Ca": "6 O (4 at 2.28 and 2 at 2.30 Å) [CaO₆ octahedron, angles 84 to 96°]", "La1": "4 O at 2.39 Å [LaO₄ square]", "La2": "8 O at 2.64 Å [LaO₈ cube]", "Bi": "6 O at 2.10 Å [BiO₆ octahedron, angles 84 to 96°]", "O1": "1 Bi at 2.10 Å, 1 Ca at 2.30 Å, 1 La at 2.39 Å and 2 Ba at 3.09 Å", "O2": "1 Bi at 2.10 Å, 1 Ca at 2.28 Å, 1 La at 2.64 Å and 2 Ba at 2.75 and 3.39 Å"}, "shortest_distances_of_other_pairs_Å": {"Ba–Ca": 3.68, "Ba–Bi": 3.68, "Ca–La": 3.68, "La–Bi": 3.68}, "lowest_mixture_of_other_formulas": [{"formula": "Ba3CaBi2O9", "space_group": "Immm", "share_of_atoms": 0.5, "formation_energy_eV_per_atom": -2.241, "structure_is_from": "the Materials Project"}, {"formula": "La3BiO7", "space_group": "Cmcm", "share_of_atoms": 0.367, "formation_energy_eV_per_atom": -2.929, "structure_is_from": "Alexandria"}, {"formula": "CaO", "space_group": "Fm-3m", "share_of_atoms": 0.133, "formation_energy_eV_per_atom": -3.219, "structure_is_from": "the Materials Project"}], "energy_above_that_mixture_meV_per_atom": 17}, "notes_on_the_results": {"notes": ["DFT reaches this structure both by itself and after a learned potential has taken the relaxation's first steps. No distortion of lower symmetry was looked for, except any that an order of spins or orbitals brings, so the crystal may be unstable against one.", "The crystal's relaxation began in space group Pnnn with 40 atoms in the primitive cell, and ended within 0.03 Å of the higher symmetry of space group P4_2/nnm.", "Through its 12 O, Ba shares faces with 2 Ba, 4 Ca and 4 Bi, edges with 4 La, and corners with 4 Ba and 4 La. Through its 6 O, Ca shares faces with 4 Ba, edges with 2 La, and corners with 2 La and 6 Bi. Through its 4 O, La1 shares edges with 4 Ba, and corners with 4 Ca and 4 Bi. Through its 8 O, La2 shares edges with 4 Ba, 4 Ca and 4 Bi, and corners with 8 Ba. Through its 6 O, Bi shares faces with 4 Ba, edges with 2 La, and corners with 6 Ca and 2 La.", "The formation energy is relative to bcc Ba, fcc Ca, double hcp La, rhombohedral Bi and O₂ molecules.", "Learned potentials relaxed some other structures of this formula and put them higher, and DFT didn't calculate them, so one may still be lower.", "No moments survive from a start with parallel spins.", "The band gap is indirect, from A to Γ. The least direct gap lies at Γ."]}, "run_times": {"relaxation_and_ground_state": ["The learned potential PET-MAD, first guess at the structure, which DFT may not use (40 atoms): 17 s on 4 vCPUs (Intel Xeon).", "r²SCAN single point, 2 runs (40 atoms, 3×3×3 k-mesh, spin-polarised): 12 to 13 s each on 16 vCPUs (AMD EPYC).", "r²SCAN single point (40 atoms, 3×3×3 k-mesh): 25 s on 4 vCPUs (AMD EPYC).", "r²SCAN relaxation, 3 runs (40 atoms): from 14 s (3×3×3 k-mesh, 5 steps) to 17 s (3×3×3 k-mesh, 6 steps) on 16 vCPUs (AMD EPYC), summing to 47 s.", "r²SCAN single point with band energies, 2 runs (40 atoms, 3×3×3 k-mesh): 17 s (bands at 19 k-points) and 20 s (bands at 42 k-points) on 16 vCPUs (AMD EPYC).", "r²SCAN+SOC single point with band energies (40 atoms, 3×3×3 k-mesh, bands at 12 k-points): 34 s on 16 vCPUs (AMD EPYC).", "Together these used 41 vCPU-minutes."]}}